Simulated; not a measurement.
{"material": "amorphous Co₈₉P₆B₅", "nominal_atomic_percent": {"B": 5.0, "Co": 89.0, "P": 6.0}, "how_its_cells_were_made": "The learned potential PET-OMat-S 1.0 cooled 4 melts of about 100 atoms (starting temperature 2400 to 2700 K) at 70 to 210 K/ps, with its pressure corrected to DFT's, to 45% of their starting temperature, and then to 300 K in a few ps. VASP, in r²SCAN at one k-point, with collinear spin from a ferromagnetic start, then relaxed each glass's atoms and volume at 0 K. So fast a quench leaves more disorder than a real glass has, and the composition may really crystallise or unmix.", "cell": "Number 2 of 4. One cell's values scatter about the glass's.", "atoms_in_the_cell": {"B": 5, "Co": 89, "P": 6}, "structure": {"method": "A learned potential's quench, relaxed in r²SCAN by VASP.", "cubic_cell_side_angstrom": 10.224, "positions_angstrom": {"B": [[1.88, 6.66, 7.44], [9.03, 3.44, 7.27], [2.07, 7.64, 3.05], [4.86, 7.04, 4.42], [4.94, 2.38, 7.3]], "Co": [[3.0, 5.2, 8.19], [1.47, 2.28, 4.76], [5.28, 6.62, 2.41], [5.65, 7.43, 10.16], [3.75, 8.56, 3.54], [5.43, 4.99, 4.35], [4.84, 4.36, 6.59], [1.77, 2.95, 9.19], [6.5, 4.0, 9.75], [8.88, 1.34, 7.59], [1.43, 4.36, 3.51], [8.34, 6.55, 5.03], [5.49, 0.44, 6.88], [7.3, 2.07, 3.26], [6.15, 6.66, 5.93], [9.23, 9.58, 1.52], [9.89, 4.59, 5.36], [3.73, 4.7, 2.37], [9.25, 9.03, 7.45], [7.16, 10.15, 8.29], [6.2, 2.66, 5.43], [5.16, 8.93, 1.72], [5.03, 0.99, 1.79], [5.82, 8.2, 7.85], [2.25, 0.13, 5.96], [2.44, 9.35, 9.67], [6.96, 2.8, 7.76], [5.67, 0.4, 4.26], [4.97, 2.69, 3.37], [6.98, 10.21, 0.43], [5.59, 1.56, 9.3], [4.66, 3.11, 0.91], [1.13, 8.55, 1.49], [0.03, 6.76, 6.53], [1.96, 5.24, 5.87], [0.98, 0.67, 8.22], [3.38, 1.15, 8.05], [4.81, 8.8, 5.57], [0.6, 4.78, 7.89], [1.46, 6.06, 1.84], [7.61, 6.05, 0.13], [2.76, 3.15, 6.94], [7.34, 8.83, 5.99], [9.72, 6.86, 8.76], [2.66, 4.73, 0.25], [5.73, 5.75, 8.29], [9.66, 2.78, 9.38], [7.76, 4.26, 4.03], [0.75, 3.25, 1.35], [0.1, 5.05, 0.04], [3.59, 9.14, 7.45], [3.7, 7.35, 8.85], [4.27, 3.46, 8.86], [4.79, 9.66, 9.63], [8.88, 0.32, 3.85], [9.05, 1.66, 1.46], [0.07, 9.02, 9.67], [3.99, 1.74, 5.58], [2.21, 7.87, 5.61], [2.93, 9.97, 1.7], [8.42, 4.77, 8.6], [0.57, 2.62, 6.87], [1.15, 9.25, 3.89], [8.5, 3.97, 1.1], [3.34, 7.38, 1.18], [7.93, 8.28, 9.5], [9.57, 7.12, 0.94], [0.69, 6.63, 4.21], [3.19, 0.66, 3.81], [7.82, 6.86, 7.51], [6.86, 2.28, 0.98], [3.95, 6.67, 6.53], [1.58, 6.93, 9.71], [9.58, 5.31, 2.71], [6.51, 8.15, 3.85], [7.36, 7.99, 1.55], [3.12, 6.21, 3.97], [3.26, 1.47, 0.09], [2.75, 2.41, 2.29], [10.22, 0.45, 5.81], [8.73, 2.5, 5.43], [7.43, 4.66, 6.34], [9.7, 2.93, 3.35], [0.83, 1.0, 2.76], [0.98, 0.9, 0.39], [1.33, 8.56, 7.71], [6.32, 4.4, 2.1], [3.38, 3.79, 4.61], [9.14, 7.96, 3.2]], "P": [[4.85, 5.4, 0.37], [8.96, 0.56, 9.64], [7.51, 0.79, 5.9], [9.75, 8.51, 5.28], [7.1, 10.0, 2.62], [7.51, 6.24, 2.86]]}}, "density": {"method": "The volume that VASP's r²SCAN gave after the learned potential's quench.", "known_error": "Against 31 measured amorphous metals it was 3% high on average, and its root-mean-square error in a change was 9%.", "g_per_cm3": 8.52}}